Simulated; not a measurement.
{"formula": "Ti3Ni4As4", "space_group": "Pm", "property": "Bader charges", "method": {"name": "r²SCAN, with Bader's analysis of the density", "program": "our DFT code", "known_error": "In our tests on over 100 crystals, our DFT code's and VASP's mean charges of an element differed by 0.01 e in the median, and by about 0.3 e at most, in perchlorates, where our DFT code's match a calculation with all the electrons."}, "notes": ["Sites are numbered by element in the order of the structure's list, and are given only where an element's atoms differ by 0.05 e or more.", "A Bader charge is not an oxidation state: in a salt it's usually smaller, and in an alloy it also counts how the atoms share the space.", "Our own script averages the atoms' charges, and gives any maximum of the density on a bond between two like atoms of a non-metal or metalloid to those atoms.", "Electrons between the atoms, as in an electride, count as an atom's unless the density has a maximum there."], "values": {"mean_charges_e": {"Ti": 1.44, "Ni": -0.18, "As": -0.9}, "charges_of_unlike_sites_e": {"Ti1": 1.43, "Ti2": 1.42, "Ti3": 1.47, "Ni1": -0.17, "Ni2": -0.11, "Ni3": -0.21, "Ni4": -0.22, "As1": -0.84, "As2": -0.71, "As3": -0.92, "As4": -1.14}, "mean_basin_volumes_Å3": {"Ti": 10.1, "Ni": 12.5, "As": 19.7}}, "structure": {"cell": {"a": 6.166, "b": 3.674, "c": 7.026, "beta": 90.35}, "sites": [["Ti", "1a", 0, 0, 0], ["Ti", "1a", 0.4921, 0, 0.1327], ["Ti", "1b", 0.5557, 0.5, 0.5052], ["Ni", "1a", 0.4066, 0, 0.7582], ["Ni", "1a", 0.8868, 0, 0.3769], ["Ni", "1b", 0.1734, 0.5, 0.2577], ["Ni", "1b", 0.6602, 0.5, 0.8763], ["As", "1a", 0.2636, 0, 0.4484], ["As", "1a", 0.7945, 0, 0.6946], ["As", "1b", 0.2747, 0.5, 0.9261], ["As", "1b", 0.7851, 0.5, 0.1932]], "relaxed_in": "r²SCAN", "starting_structure": "a calculated one from the Open Quantum Materials Database"}, "ground_state": {"method": "r²SCAN", "program": "our DFT code", "energy_above_hull_meV_per_atom": 0, "magnetic_order": "none"}, "run_times": {"this_property": ["Our DFT code, r²SCAN single point with Bader charges (11 atoms, 540 k-points): 31 s on 16 vCPUs (AMD EPYC)."]}}